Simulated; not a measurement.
{"formula": "RbLiZnH4", "space_group": "P2_1/m", "property": "refractive index and optical absorption", "method": {"name": "r²SCAN by independent particles, moved to HSE06's gap, without excitons, local fields, phonons or spin–orbit coupling", "program": "dft", "known_error": "In our tests on 54 crystals with direct gaps over 1.2 eV, it missed the refractive index measured below the gap by 3% on average, while Abbe numbers were about a quarter too high, and absorption near the edge was often only half the measured."}, "notes": ["Coordinates of k are in the reciprocal axes of the conventional cell.", "The remaining notes are on the crystal's structure and ground state.", "The gap in r²SCAN is typically 20 to 30% too narrow, by our tests."], "structure": {"cell": {"a": 4.838, "b": 5.635, "c": 7.549, "beta": 105.06}, "sites": [["Rb", "2e", 0.2327, 0.25, 0.1339], ["Li", "2e", 0.8488, 0.25, 0.5022], ["Zn", "2e", 0.371, 0.25, 0.6974], ["H", "2e", 0.4779, 0.25, 0.5128], ["H", "2e", 0.6208, 0.25, 0.8866], ["H", "4f", 0.1524, 0.0186, 0.6849]], "relaxed_in": "r²SCAN", "starting_structure": "a calculated one from the Alexandria database"}, "values": {"refractive_index_at_long_wavelengths": 1.75, "electronic_permittivity": 3.07, "refractive_index_at_589_nm": 1.79, "refractive_index_at_589_nm_by_polarisation": {"at 37° from c": 1.77, "at 52° from a": 1.8, "along b": 1.81}, "birefringence_at_long_wavelengths": 0.029, "birefringence_at_589_nm": 0.034, "abbe_number": 25, "onset_of_direct_absorption_at_1_per_μm_eV": 5.4, "onset_above_band_gap_eV": 0.14, "onset_of_direct_absorption_at_10_per_μm_eV": 5.72, "direct_absorption_at_589_nm_per_μm": 0, "efficiency_of_an_ideal_solar_cell_0.5_μm_thick_by_direct_absorption_percent": 0.0}, "ground_state": {"method": "r²SCAN", "program": "dft", "energy_above_hull_meV_per_atom": 17, "magnetic_order": "none"}, "notes_on_the_results": {"notes": ["Every transition is moved up by 0.60 eV, which makes the least direct gap 5.36 eV, as in HSE06. The band gap in HSE06 is 5.26 eV, and without phonons nothing is absorbed between the two.", "The transition across r²SCAN's least direct gap, at a point near k = (0.27, 0.05, −0.05), is weak: its Kane energy 2|p|²/m is 0.21 eV, as a mean over polarisations. The first transition at that point whose mean Kane energy is 1 eV or more lies 0.79 eV higher.", "Some polarisation reaches 1 per μm at 5.38 eV, and at 5.50 eV all of them do, a spread of 0.12 eV. The first polarisation lies along b and the last at 27° from c, 90° apart.", "Up to 12 eV, the mean ε₂, smoothed by 0.1 eV, has a peak of 7.9 at 6.7 eV.", "The onsets share the error of HSE06's gap. In our tests on crystals other than halides to which it gave 4 to 6 eV, HSE06 missed 14 measured band gaps by 0.4 eV on average, nearly always too narrow, and 28 edges of absorption by as much, either way."]}, "run_times": {"this_property": ["HSE06 single point with band energies (14 atoms, 24 k-points, bands at 6 k-points): 9 s on 16 vCPUs (Intel Xeon).", "r²SCAN single point with independent-particle optics (14 atoms, 80 k-points, 40-point k-mesh for the optics, 71 bands, k·p interpolation between the k-points): 59 s on 4 vCPUs (Intel Xeon).", "r²SCAN single point with independent-particle optics (14 atoms, 80 k-points, 1 k-point for the optics, 28 empty bands): 20 s on 4 vCPUs (Intel Xeon).", "Together these used 7.7 vCPU-minutes."]}}